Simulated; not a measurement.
{"formula": "Y2SiO4(CO3)", "space_group": "P-1", "property": "vacancy", "of": {"defect": "Si vacancy", "charge": 0}, "method": {"name": "r²SCAN supercell, relaxed in a fixed cell", "program": "dft", "known_error": "In 25 pure metals the vacancy's energy was 0.3 eV from the measured one on average and up to 1.1 eV off, and five vacancies other than O's in compounds with a gap were 0.2 to 1.1 eV too low; no alloy or metallic compound was checked, and of magnetic compounds only two oxides, whose O vacancies were 0.3 and 0.9 eV too high."}, "notes": ["It is in a supercell of 110 atoms that repeats every 10.2 Å.", "In the compound the chemical potential of Si is at most its element's, and wherever it is lower, the vacancy costs less by as much.", "Only the neutral defect was calculated, though in a crystal with a gap a charged one may cost less.", "The remaining notes are on the crystal's structure and ground state.", "The gap in r²SCAN is typically 20 to 30% too narrow, by our tests."], "caution": "Some of these results are doubtful; see the notes after them.", "structure": {"cell": {"a": 6.464, "b": 6.579, "c": 6.654, "alpha": 95.62, "beta": 116.35, "gamma": 92.57}, "sites": [["Y", "2i", 0.2437, 0.3317, 0.3113], ["Y", "2i", 0.2489, 0.0858, 0.7983], ["Si", "2i", 0.2365, 0.842, 0.2587], ["C", "2i", 0.3054, 0.5891, 0.7666], ["O", "2i", 0.0204, 0.2483, 0.9377], ["O", "2i", 0.1567, 0.7159, 0.75], ["O", "2i", 0.1679, 0.0161, 0.4114], ["O", "2i", 0.2348, 0.4031, 0.6653], ["O", "2i", 0.3727, 0.6679, 0.4072], ["O", "2i", 0.3862, 0.9667, 0.1591], ["O", "2i", 0.4774, 0.3538, 0.122]], "relaxed_in": "r²SCAN", "starting_structure": "a measured one from the Crystallography Open Database"}, "values": {"formation_energy_with_its_atom_put_in_its_element_eV": 12.87, "element_as": "Si (space group Fd-3m)", "change_of_net_moment_muB": 0.0}, "ground_state": {"method": "r²SCAN", "program": "dft", "energy_above_hull_meV_per_atom": 0, "magnetic_order": "none"}, "notes_on_the_results": {"notes": ["With no atom moved, it would take 18.26 eV in a run without spin, and perhaps far less with spin.", "Relaxing moves the nearest atoms: 4 O by between 0.86 Å inwards and 0.33 Å outwards. That counts only the distance from the site, and the whole move is up to 1.71 Å. The distances that shorten by 0.4 Å or more, to under 3.6 Å, are 2 O–O from 2.70 to 1.44 Å, 1 O–Y from 3.48 to 2.82 Å, 1 O–Y from 3.68 to 3.19 Å, 1 O–Y from 4.67 to 3.32 Å, 1 O–Y from 4.10 to 3.34 Å, 1 O–Y from 4.91 to 3.37 Å and 4 more, which may include new bonds.", "The crystal's gap in r²SCAN is 5.58 eV, and the vacancy leaves 2.0 electrons in it, about 1.0 eV above the valence band, and 2.0 empty states in it, about 4.6 eV above the valence band. Further empty levels lie down to about 0.3 eV under the conduction band, and further filled levels lie up to about 0.3 eV above the valence band.", "A learned potential (PET-OMat) gave DFT its first guess. It also pushed the atoms around this vacancy to look for other minima, and the lowest that it reached in that way led DFT to the form that counts. Such a search can miss a still lower one. Ten further starting structures for DFT had a new bond or two between the vacancy's anions, or one anion moved into the empty site. Those gave no clearly lower form. Also relaxed: the same site from a starting structure with an anion in the empty site, 0.36 eV higher (its largest move is O's 1.72 Å, its shortest new contact is O–O at 1.45 Å and its highest filled level lies about 1.2 eV above the valence band); the same site from a starting structure with bonded anions, 0.45 eV higher (its largest move is O's 1.53 Å, its shortest new contact is O–O at 1.40 Å and its highest filled level lies about 0.7 eV above the valence band); the same site from a starting structure with bonded anions, 0.78 eV higher (its largest move is O's 1.37 Å, its shortest new contact is O–O at 1.41 Å and its highest filled level lies about 1.0 eV above the valence band); the same site from a starting structure with bonded anions, 1.42 eV higher; the same site from a starting structure with bonded anions, 1.44 eV higher; the same site from a starting structure with bonded anions, 1.79 eV higher; the same site from the undistorted crystal, 1.92 eV higher."]}, "run_times": {"this_property": ["The learned potential PET-OMat, relaxations of a supercell with a vacancy (109 atoms, 1 defect position): 2.8 min on 16 vCPUs (AMD EPYC).", "r²SCAN relaxation in a fixed cell, 13 runs (8 k-points): from 52 s (110 atoms, 6 steps) to 2.4 min (109 atoms, 23 steps) on 16 vCPUs (AMD EPYC), summing to 21 min.", "r²SCAN single point, 27 runs: from 9 s (22 atoms, 90 k-points) to 60 s (109 atoms, 8 k-points, spin-polarised) on 16 vCPUs (AMD EPYC), summing to 21 min.", "r²SCAN single point (22 atoms, 40 k-points): 12 s on 4 vCPUs (AMD EPYC).", "Together these used 12 vCPU-hours.", "Its runs, timed or not, include those on the perfect crystal, but not any shared ones behind its element's energy."]}}